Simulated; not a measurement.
{"formula": "LaFeC2", "space_group": "Cc", "property": "magnetocrystalline anisotropy and orbital moments", "method": {"name": "r²SCAN with spin–orbit coupling, in the projected form, by second variation, summed by tetrahedra, without the spins' canting", "program": "dft", "known_error": "On 20 ferromagnetic metals in our tests, given their measured structures and orders, it had the measured easy direction for 16 and the anisotropy constant within a factor of two for 10, but another order can reverse its sign. r²SCAN has no unique form for spins that can tilt. On 60 random magnets with small cells, in the DFT code but with smearing, older PAW data and coarser k-meshes, the spin–orbit part in its multicollinear form, which we trust less, differed from the projected form's by a median of 21%, and had the other sign for 6."}, "notes": ["In the calculated order, spins are opposed in all of the Fe–Fe pairs at 3.83 Å and in none at 3.90 Å. The real crystal's pattern can be another.", "The anisotropy is for 0 K, and includes the dipolar energy. We haven't tested the orbital moments against measurements.", "The remaining notes are on the crystal's structure and ground state.", "r²SCAN puts the magnetic metals Cr, Fe and Co too low in energy beside many of their compounds, so one that has been made can seem unstable, most of all where that element is among its competing phases.", "r²SCAN can give a metal moments that are too large, or that the real one lacks, and can choose the wrong order."], "caution": "The crystal's structure or ground state is in some doubt; see the notes after the results.", "values": {"anisotropy_constant_MJ_per_m3": 0.19, "anisotropy_energy_meV_per_magnetic_atom": 0.065, "easy_axis": "[1 0 −0.18]", "hard_axis": "[0.60 0 1]", "direction_is_clear_of_the_k_point_error": true, "orbital_moments_μB": {"spins along [1 0 −0.18]": {"Fe": 0.038}, "spins along b": {"Fe": 0.038}}}, "structure": {"cell": {"a": 5.508, "b": 5.514, "c": 7.532, "beta": 102.38}, "sites": [["La", "4a", 0, 0.0785, 0], ["Fe", "4a", 0.0445, 0.4372, 0.7048], ["C", "4a", 0.3261, 0.184, 0.7823], ["C", "4a", 0.473, 0.0748, 0.9354]], "relaxed_in": "r²SCAN", "starting_structure": "a calculated one from the Open Quantum Materials Database"}, "ground_state": {"method": "r²SCAN", "program": "dft", "energy_above_hull_meV_per_atom": 41, "magnetic_order": "antiferromagnetic"}, "notes_on_the_results": {"notes": ["Spin–orbit coupling is added to the collinear state by second variation. In r²SCAN the spin moments within atomic spheres are Fe ±1.71 μB.", "The easiest direction is [1 0 −0.18]. Spins along b cost 0.065 meV per magnetic atom more, and along [0.60 0 1], the hardest, 0.118. The barrier between the first two is K = 0.187 MJ/m³, to within about 0.020 from the k-points and how they are summed.", "In meV per magnetic atom, the energy along b less that along [1 0 −0.18] is made of +0.062 from spin–orbit coupling in second variation with smearing, +0.004 from removing the smearing and −0.001 from the dipolar fields between the atoms (without a sample's shape). Half the change in each element's spin–orbit energy is La −0.014, Fe +0.075, C +0.000. That splits what two elements cause together equally between them, and would add up to the first part if second order were exact.", "Orbital moments are means over a site's atoms, projected on orthogonalised (Löwdin) atomic orbitals, in second variation, and positive where parallel to the atom's spin.", "The dipolar part is summed over the spin density of the run without spin–orbit coupling. It leaves out each atom's field on itself, taking an atom to be all the points that lie nearest to it.", "In its projected form, r²SCAN sees the spin density only along the direction that is being tested, so a tilt of the spins away from that direction has no exchange field. Symmetry lets the spins cant when they lie along some of these directions. The projected form leaves out the energy of that canting, which can exceed the whole anisotropy, and reverse its sign.", "The finest k-mesh has 3,072 points. The directions' energies are summed on it by tetrahedra, which have no smearing but converge more slowly with the k-mesh. The density, the spin and orbital moments and the elements' shares have a Gaussian smearing of 0.1 eV. The PAW data and the cutoff, of 561 eV, are the defaults of the DFT code.", "The remaining notes are on the crystal's structure and ground state.", "Another structure of this formula, one built by analogy in space group Amm2, lies 12 meV per atom below the crystal."]}, "run_times": {"this_property": ["r²SCAN single point (8 atoms, 384 k-points, spin-polarised): 39 s on 8 vCPUs (Intel Xeon).", "NumPy and SciPy, dipolar sum over the spin density: 2 s on 8 vCPUs (Intel Xeon).", "r²SCAN single point with force-theorem magnetic anisotropy, continued from the converged state (8 atoms, 384 k-points, 3,072-point k-mesh for the non-self-consistent bands, spin-polarised): 6.2 min on 8 vCPUs (Intel Xeon).", "Together these used 55 vCPU-minutes."]}}